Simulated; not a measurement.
{"formula": "Sr2RuZn6", "space_group": "P-3m1", "property": "plasma frequency and Fermi velocity", "method": {"name": "r²SCAN", "program": "The DFT code and BoltzTraP2 26.3.1", "known_error": "In our tests on 28 metals, its plasma frequencies missed the measured ones by 13% in the median and were mostly too high, most of all in the magnets Fe and FeSn, at 1.7 and 2.6 times the measured."}, "notes": ["BoltzTraP2 interpolated the bands from 2680 irreducible k-points. The sums over the Fermi surface are at 300 K, without spin–orbit coupling. The plasma frequency is Drude's, unscreened. All electrons are taken to have one mean free path λ, which isn't calculated. Correlations that make electrons heavier are left out."], "values": {"plasma_frequency_eV": 3.3, "rms_fermi_velocity_1e5_m_per_s": 4.03, "resistivity_times_mean_free_path_1e-16_ohm_m2": 20.5, "lowest_plasma_frequency_eV": 3.18, "highest_plasma_frequency_eV": 3.36, "resistivity_times_mean_free_path_along_best_axis_1e-16_ohm_m2": 20.1, "resistivity_times_mean_free_path_along_worst_axis_1e-16_ohm_m2": 21.2}, "structure": {"cell": {"a": 5.947, "c": 5.838}, "sites": [["Sr", "2d", "1/3", "2/3", 0.15], ["Ru", "1a", 0, 0, 0], ["Zn", "6i", 0.1666, 0.8334, 0.6716]], "relaxed_in": "r²SCAN", "starting_structure": "a calculated one from the Alexandria database"}, "ground_state": {"method": "r²SCAN", "program": "dft", "energy_above_hull_meV_per_atom": 91, "magnetic_order": "none"}, "notes_on_the_results": {"notes": ["The plasma frequency is 3.36 eV in the ab plane and 3.18 along c, with a root mean square of 3.30. On their own k-mesh, these sums have 0.51 states per eV and atom at the Fermi level.", "The resistivity times λ is 20.1 × 10⁻¹⁶ Ω m² in the ab plane and 21.2 along c, with a harmonic mean of 20.5."]}, "run_times": {"this_property": ["r²SCAN single point with band energies (9 atoms, 336 k-points, bands at 62 k-points): 19 s on 4 vCPUs (AMD EPYC).", "r²SCAN single point with band energies, 9 runs (9 atoms, 336 k-points): from 10 s (bands at 146 k-points) to 44 s (bands at 1,024 k-points) on 16 vCPUs (AMD EPYC), summing to 3.1 min.", "BoltzTraP2, band interpolation and Boltzmann transport, 5 runs (9 atoms): from 4 s (6 bands, 146 irreducible k-points) to 64 s (7 bands, 2,680 irreducible k-points) on 4 vCPUs, summing to 90 s.", "Together these used 57 vCPU-minutes."]}}